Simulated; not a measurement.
{"formula": "WGaAl4", "space_group": "P6_322", "property": "orbital make-up of the electronic states", "method": {"name": "r²SCAN, with Löwdin's projections of the states", "program": "our DFT code", "known_error": "In our tests on 61 crystals, our DFT code and VASP agreed within 0.05 eV on a centre and 1 point on a share nine times in ten, but another choice of orbitals often changes a share by 10 to 60% of itself, and typically moves a centre by 0.1 eV, or by 0.3 for an early metal's d and 0.7 for a metal's p."}, "notes": ["Our DFT code projects the states on free atoms' orbitals, made orthogonal by Löwdin's method, and our own script averages over energy, so counts and shares are approximate.", "A shell's centre is the mean energy of the middle 80% of its filled states, over all its element's atoms, and its marks are the means around their 10% and 90% points. Its count includes its share of the bonds, so a formally empty shell has one too.", "Energies are from the Fermi level, and states are counted down to −17 eV. A shell may have gaps between its marks, so its centre is a mean and needn't be a level. Weight in a distant band can pull a mark far out, and the centre too.", "Densities of states are of both spins, and are converged to about 5%, except beside narrow peaks and in dips. Those at the Fermi level are averaged over about 0.1 eV, so beside a steep edge they take in its tail.", "The rest of the states lies in shells that aren't named, such as most elements' outer s, or in no orbital, as between the atoms. Most metals' empty p shells aren't projected on, so their neighbours' counts and shares take in part of that weight.", "These states are calculated without spin–orbit coupling, which would split W 5d."], "structure": {"cell": {"a": 4.891, "c": 8.755}, "sites": [["W", "2c", "1/3", "2/3", 0.25], ["Ga", "2d", "1/3", "2/3", 0.75], ["Al", "2b", 0, 0, 0.25], ["Al", "6g", 0.6622, 0, 0]], "relaxed_in": "r²SCAN", "starting_structure": "a calculated one, made by putting other elements into a structure from the Materials Project or the Crystallography Open Database and relaxing it with the learned potential PET-OMat"}, "values": {"filled_shells": {"W 5d": {"electrons_per_atom": 5.5, "centre_eV": -2.36, "lower_mark_eV": -5.5, "upper_mark_eV": -0.9}, "Ga 4s": {"electrons_per_atom": 1.0, "centre_eV": -6.98, "lower_mark_eV": -10.8, "upper_mark_eV": -2.1}, "Ga 4p": {"electrons_per_atom": 2.3, "centre_eV": -4.35, "lower_mark_eV": -8.8, "upper_mark_eV": -1.1}, "Al 3p": {"electrons_per_atom": 2.0, "centre_eV": -4.71, "lower_mark_eV": -9.4, "upper_mark_eV": -1.4}}, "states_at_the_fermi_level_per_eV_per_atom": 0.13, "mean_states_per_eV_per_atom_in_ranges_from_the_fermi_level": {"−1.5 to 0 eV": 0.38, "−0.3 to 0 eV": 0.13, "0 to 0.3 eV": 0.15, "0 to 1.5 eV": 0.3}, "shares_at_the_fermi_level_percent": {"W 5d": 46, "Al 3p": 27, "Ga 4p": 11, "Ga 4s": 2, "the rest": 13}, "states_at_the_fermi_level_per_eV_per_atom_of_its_element": {"W 5d": 0.37, "Ga 4s": 0.018, "Ga 4p": 0.09, "Al 3p": 0.054}}, "ground_state": {"method": "r²SCAN", "program": "our DFT code", "energy_above_hull_meV_per_atom": 33, "magnetic_order": "none"}, "notes_on_the_results": {"notes": ["Within 1.5 eV of the Fermi level the density of states, per eV and atom and averaged over about 0.1 eV, is highest (0.87) at the lower end of that range. Within 1.5 eV of the Fermi level it is lowest (0.13) at −0.25 eV."]}, "run_times": {"this_property": ["Our DFT code, r²SCAN single point with density of states (12 atoms, 324 k-points, 2,048-point k-mesh for the density of states): 19 s on 16 vCPUs (AMD EPYC)."]}}